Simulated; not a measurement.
{"formula": "Cs3KAu2Bi2", "space_group": "Pm", "property": "orbital make-up of the electronic states", "method": {"name": "r²SCAN+rVV10, with Löwdin's projections of the states", "program": "our DFT code", "known_error": "In our tests on 61 crystals, our DFT code and VASP agreed within 0.05 eV on a centre and 1 point on a share nine times in ten, but another choice of orbitals often changes a share by 10 to 60% of itself, and typically moves a centre by 0.1 eV, or by 0.3 for an early metal's d and 0.7 for a metal's p."}, "notes": ["Our DFT code projects the states on free atoms' orbitals, made orthogonal by Löwdin's method, and our own script averages over energy, so counts and shares are approximate.", "A shell's centre is the mean energy of the middle 80% of its filled states, over all its element's atoms, and its marks are the means around their 10% and 90% points. Its count includes its share of the bonds, so a formally empty shell has one too.", "The shares of the highest filled and the lowest empty state are means over any states that are degenerate with them. Those within 0.3 eV can differ, since a flatter band nearby can outweigh that state.", "The empty d shell of Cs isn't projected on, so the other atoms' shares take in part of that weight.", "These states are calculated without spin–orbit coupling, which would split Au 5d, Bi 6p and Cs 5p."], "caution": "Some of these results are doubtful; see the notes after them.", "values": {"filled_shells": {"Cs 5p": {"electrons_per_atom": 6.0, "centre_eV": -9.77, "lower_mark_eV": -10.3, "upper_mark_eV": -9.3}, "K 3p": {"electrons_per_atom": 6.0, "centre_eV": -15.16, "lower_mark_eV": -15.2, "upper_mark_eV": -15.1}, "Au 5d": {"electrons_per_atom": 9.8, "centre_eV": -3.7, "lower_mark_eV": -4.3, "upper_mark_eV": -3.1}, "Bi 6s": {"electrons_per_atom": 1.8, "centre_eV": -10.2, "lower_mark_eV": -10.8, "upper_mark_eV": -7.2}, "Bi 6p": {"electrons_per_atom": 4.3, "centre_eV": -1.3, "lower_mark_eV": -4.1, "upper_mark_eV": -0.2}}, "shares_within_0.3_eV_of_the_valence_band_top_percent": {"Bi 6p": 76, "Au 5d": 9, "the rest": 15}, "shares_within_0.3_eV_of_the_conduction_band_bottom_percent": {"Bi 6p": 12, "Bi 6s": 5, "Au 5d": 2, "the rest": 82}, "shares_of_the_highest_filled_state_percent": {"Bi 6p": 77, "Au 5d": 10, "the rest": 13}, "shares_of_the_lowest_empty_state_percent": {"Bi 6s": 13, "Bi 6p": 10, "Au 5d": 6, "the rest": 71}}, "structure": {"cell": {"a": 6.548, "b": 7.156, "c": 7.433, "beta": 110.98}, "sites": [["Cs", "1a", 0, 0, 0], ["Cs", "1a", 0.3573, 0, 0.6857], ["Cs", "1b", 0.3161, 0.5, 0.4167], ["K", "1b", 0.6604, 0.5, 0.1007], ["Au", "2c", 0.8428, 0.2532, 0.5398], ["Bi", "1a", 0.6045, 0, 0.272], ["Bi", "1b", 0.0546, 0.5, 0.8282]], "relaxed_in": "r²SCAN+rVV10", "starting_structure": "a calculated one from the Open Quantum Materials Database"}, "ground_state": {"method": "r²SCAN+rVV10", "program": "our DFT code", "energy_above_hull_meV_per_atom": 9, "magnetic_order": "none"}, "notes_on_the_results": {"notes": ["Energies are from the valence-band top, and states are counted down to −12 eV, or −17 for Cs 5p, K 3p, Bi 6s and Bi 6p. A shell may have gaps between its marks, so its centre is a mean and needn't be a level. Weight in a distant band can pull a mark far out, and the centre too.", "The highest energy at which Cs 5p holds most of the states is −9.12 eV, and the next band begins 4.50 eV above that. The highest energy at which K 3p holds most of the states is −15.12 eV, and the next band begins 4.20 eV above that.", "The rest of the states lies in shells that aren't named, such as most elements' outer s, or in no orbital, as between the atoms. At the conduction-band bottom it is so large that the named shells are a poor description. Most metals' empty p shells aren't projected on, so their neighbours' counts and shares take in part of that weight.", "The remaining notes are on the crystal's structure and ground state.", "The crystal's relaxation moved far from the starting structure.", "Spin–orbit coupling narrows the gap in r²SCAN+rVV10 little, if at all. In our tests on such compounds of Pb, Bi or Po, that gap was typically 20 to 30% narrower than HSE06's, which may itself be too wide."]}, "run_times": {"this_property": ["Our DFT code, r²SCAN+rVV10 single point with density of states (8 atoms, 4×4×4 k-mesh, 576-point k-mesh for the density of states): 82 s on 16 vCPUs (Intel Xeon)."]}}